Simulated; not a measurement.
{"formula": "CaPtGa", "space_group": "Pnma", "property": "Bader charges", "method": {"name": "r²SCAN, with Bader's analysis of the density", "program": "our DFT code", "known_error": "In our tests on over 100 crystals, our DFT code's and VASP's mean charges of an element differed by 0.01 e in the median, and by about 0.3 e at most, in perchlorates, where our DFT code's match a calculation with all the electrons."}, "notes": ["A Bader charge is not an oxidation state: in a salt it's usually smaller, and in an alloy it also counts how the atoms share the space.", "Our own script averages the atoms' charges, and gives any maximum of the density on a bond between two like atoms of a non-metal or metalloid to those atoms.", "Electrons between the atoms, as in an electride, count as an atom's unless the density has a maximum there.", "The values leave out spin–orbit coupling."], "structure": {"cell": {"a": 7.094, "b": 4.423, "c": 7.571}, "sites": [["Ca", "4c", 0.0133, 0.25, 0.1872], ["Pt", "4c", 0.294, 0.25, 0.8945], ["Ga", "4c", 0.163, 0.25, 0.575]], "relaxed_in": "r²SCAN", "starting_structure": "a measured one from the Crystallography Open Database"}, "values": {"mean_charges_e": {"Ca": 1.39, "Pt": -1.61, "Ga": 0.22}, "mean_basin_volumes_Å3": {"Ca": 13.2, "Pt": 29.1, "Ga": 17.1}}, "ground_state": {"method": "r²SCAN", "program": "our DFT code", "energy_above_hull_meV_per_atom": 0, "magnetic_order": "none"}, "run_times": {"this_property": ["Our DFT code, r²SCAN single point with Bader charges (12 atoms, 400 k-points): 14 s on 16 vCPUs (AMD EPYC)."]}}